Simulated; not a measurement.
{"film": "amorphous In–Ga–Zn oxide (In:Ga:Zn = 10:1:1)", "defect": "one H in an oxygen vacancy", "method": "Plane-wave PAW DFT in VASP 6.6.1, with the potentials In_d, Ga_d_GW, Zn, O and H, at 450 eV, in a periodic amorphous cell of about 72 metal atoms, made self-consistent at the one k-point (¼, ¼, ¼). Each run begins with a rough one in PBEsol, which in a charged cell gives a BRMIX warning, as it starts from neutral atoms. Every run is a single point at a structure that r²SCAN relaxed in our DFT code, in a cell that a learned potential had quenched. A defect's structure is a minimum from a search about one site. It needn't be the lowest there, nor its charge the stable one. The cell has one defect for about 100 O, and a uniform background cancels any charge. Its O are matched to the perfect film's by the least movement, which also names any vacant site, and a distance from the defect is from the nearest of that site and its H. r²SCAN and LAK are meta-GGAs, and HSE06 is a screened hybrid. A shift is a core electron's binding energy, as XPS sees it, less its element's mean in the perfect cell. An initial-state shift has no hole, and is that of the depth of r²SCAN's 1s level, for the metals too. A shift with the hole comes from the cost in total energy of taking an electron from one atom's O 1s, In 3d, Ga 2p or Zn 2p shell and out of the cell, while the valence electrons relax, without spin, and the atoms and the other core electrons are held. That cost less the 1s level's depth is set against its mean over eight O, or two atoms of that metal, drawn at random from the perfect cell, and the difference is added to the initial-state shift. A defect's cell is aligned with the perfect one on the levels of the half of the atoms that lie furthest from the defect. The atoms described are any hydroxyl's O, the nearest metal to any H on metal and, where electrons are trapped, the nearby metal or pair of metals whose spheres gain most s electrons in r²SCAN. Beside an H, those must also match the metals that hold the electrons in our DFT code. If that leaves no O or no metal, the most changed one is added, which is that within 4 Å whose 1s level the defect moves most, up or down. In, Ga and Zn count as bonded to O within 2.65, 2.35 and 2.5 Å, and to H within 2.45, 2.2 and 2.25, and H to O within 1.3.", "film's_making": "The film is modelled by 7 cubic, periodic and stoichiometric cells of 177 atoms, with no surface and no hydrogen of their own. A learned potential cooled each from a melt, at 30 K/ps from 1,900 to 700 K, at no pressure. Most compositions were cooled more slowly, but those like this one then tend to crystallise. 1 more of this film's cells was dropped for beginning to crystallise. r²SCAN relaxed the cells to zero pressure, though a cube keeps a shear stress of about 1 GPa, and aged them: it put a vacancy (neutral, and +2) or a proton at each O, or a hydride beside each metal atom, relaxed, undid that and relaxed again, and kept any form that was over 0.04 eV lower with no O–O or metal–metal bond. A wider search can still find lower ones. A sputtered or ALD film isn't made so, and its structure may differ.", "known_errors": "An initial-state shift can have the wrong sign beside a defect: in our first 450 or so defects, r²SCAN's hole added 0.4 to 1.0 eV at a hydroxyl, and took 0.3 to 1.0 eV from a metal with trapped electrons, 0.2 ± 0.1 from a hydride's metal and 0.1 ± 0.2 from an O beside a vacancy. Beside a charged defect that was alone, with no free carriers, the shifts would be roughly 0.2 eV higher for each positive charge and lower for each negative one, which can be 100% of them, and that isn't added. The few drawn atoms leave the zero of the shifts with a hole unsure by about 0.04 eV, or 8% of a shift of 0.5 eV. In five defects' cells, a cutoff of 600 eV or four k-points moved r²SCAN's shifts by at most 0.01 eV, or 2% of their mean size. Between gases, such shifts were within about 5% of those of PySCF with all electrons, though each metal had only two or three gases. No larger cell was tried, and no second code has repeated a film.", "lab_check": "Against hydroxyls' measured O 1s shifts in eight crystalline hydroxides and oxyhydroxides, r²SCAN's were 14% (0.16 eV) off on average, mostly too small, which passes our bar of 25%. LAK's and HSE06's were 12% off. In amorphous InGaZnO₄, ZnGa₂O₄ and ZnAl₂O₄, seven separations of O 1s from a metal's line, less the same in that metal's own oxide, were 92% (0.23 eV) off in r²SCAN, which misses that bar, though the sources themselves scatter by 0.1 to 0.3 eV. The shifts of metal–metal bonds in GaSe and InSe had the right sign and were 33% too small, but are too few for a test. No shift at a vacancy or a hydride was checked.", "series": "XPS shifts: single H atoms in oxygen vacancies in amorphous In–Ga–Zn oxide (In:Ga:Zn = 10:1:1)", "cell": {"name": "cell 4, site 123", "atoms_with_no_defect": "In60 Ga6 Zn6 O105", "side_Å": 13.36, "film's_density_g/cm³": 6.57}, "charge": "−1", "hydrogen_is": "H on metal", "metals_about_the_vacant_site_in_the_perfect_film": "In4", "atoms_within_4_Å_of_the_defect_or_described_below,_by_their_numbers_in_this_cell,_xyz_in_Å": "the vacant site: 0.88 -0.26 -0.41; H 176: 0.00 0.00 0.00; In 30: -0.04 1.75 -0.41; In 28: -1.06 -1.61 -0.50; O 92: 2.00 1.52 0.64; O 124: -0.29 -0.96 -2.36; O 106: -1.08 -1.50 1.61; In 18: 1.86 -1.25 -2.43; In 3: 1.93 -0.18 1.99; In 56: 3.34 0.62 -0.75; O 121: 2.89 -1.68 0.99; O 154: -2.21 1.80 -0.22; O 110: 0.34 0.52 3.00; In 11: -1.65 0.10 2.77; O 75: 0.31 2.19 -2.45; O 100: -3.12 -1.14 -0.60; O 172: 2.36 -3.14 -1.70; O 113: -0.27 -3.52 0.07; Zn 71: -0.64 0.68 -3.43; O 127: -0.05 3.48 0.74", "about_this_form": ["A wider search in r²SCAN has since found a lower form at this site and charge.", "In r²SCAN this form's highest filled level lies over the conduction edge or within 0.3 eV of it, so in a larger cell the band may take its electrons.", "Its H is bonded as at charge +1, and metals nearby trap the two further electrons. Except in Ga-rich films with no In, such forms nearly always lie over their site's form at +1 in HSE06, even with the Fermi level at the conduction edge."], "atoms": [{"line": "O 1s of atom 121", "is": "the most changed O within 4 Å", "neighbours_(and_how_many_O_each_metal_has)": "In at 2.04 Å (5 O), In at 2.22 Å (5 O), In at 2.24 Å (6 O)", "from_the_defect_Å": 2.84, "in_the_perfect_film": "In at 2.04 Å (5 O), In at 2.14 Å (5 O), In at 2.17 Å (6 O)", "moved_from_there_Å": 0.17, "initial-state_shift_in_r²SCAN_eV": -0.01, "of_which_the_change_from_the_perfect_film_eV": 0.46, "shift_with_the_hole_eV": {"r²SCAN": -0.23, "LAK": -0.25, "HSE06": -0.23}}, {"line": "In 3d of atom 30", "is": "the nearest metal to an H on metal", "neighbours": "O at 2.08, 2.12, 2.18 and 2.31 Å; H at 1.80 Å; nearest metal In at 3.17 Å", "from_the_defect_Å": 1.8, "in_the_perfect_film": "O at 2.10, 2.12, 2.15, 2.20 and 2.23 Å; nearest metal In at 3.26 Å", "moved_from_there_Å": 0.22, "initial-state_shift_in_r²SCAN_eV": 0.41, "of_which_the_change_from_the_perfect_film_eV": 0.22, "shift_with_the_hole_eV": {"r²SCAN": 0.2, "LAK": 0.21, "HSE06": 0.2}}, {"line": "In 3d of atom 56", "is": "a metal with a share of the trapped electrons", "neighbours": "O at 2.13, 2.13 and 2.14 Å; nearest metal Zn at 2.92 Å", "from_the_defect_Å": 2.63, "in_the_perfect_film": "O at 2.13, 2.15, 2.17, 2.18, 2.20 and 2.40 Å; nearest metal Ga at 3.03 Å", "moved_from_there_Å": 2.03, "s_electrons_gained_in_r²SCAN": 0.19, "initial-state_shift_in_r²SCAN_eV": 0.45, "of_which_the_change_from_the_perfect_film_eV": 0.48, "shift_with_the_hole_eV": {"r²SCAN": -0.16, "LAK": -0.18, "HSE06": -0.18}}, {"line": "In 3d of atom 18", "is": "a metal with a share of the trapped electrons", "neighbours": "O at 2.08, 2.17, 2.19 and 2.20 Å; nearest metal In at 2.92 Å", "from_the_defect_Å": 2.45, "in_the_perfect_film": "O at 2.04, 2.10, 2.13, 2.21 and 2.33 Å; nearest metal Zn at 3.09 Å", "moved_from_there_Å": 0.31, "s_electrons_gained_in_r²SCAN": 0.08, "initial-state_shift_in_r²SCAN_eV": 0.28, "of_which_the_change_from_the_perfect_film_eV": -0.08, "shift_with_the_hole_eV": {"r²SCAN": -0.28, "LAK": -0.33, "HSE06": -0.32}}], "other_atoms_within_4_Å": {"columns": "the atom (and its neighbours), its distance from the defect in Å, its initial-state shift in r²SCAN, and the change in that from the perfect film, in eV", "rows": ["In 28 (5 O and 1 H, was 5 O) 1.99 0.19 0.39", "O 92 (In4) 2.36 0.33 0.16", "O 124 (In2Zn2) 2.37 0.46 0.28", "O 106 (In3) 2.45 -0.46 0.16", "In 3 (5 O) 2.63 0.14 0.10", "O 154 (In3) 2.86 -0.28 -0.28", "O 110 (In3) 3.07 -0.27 0.07", "In 11 (5 O) 3.22 -0.15 0.04", "O 75 (In3Zn) 3.24 0.63 0.10", "O 100 (In4) 3.37 0.10 0.06", "O 172 (In3) 3.48 -0.24 -0.26", "O 113 (In3Ga) 3.49 -0.27 -0.06", "Zn 71 (4 O) 3.51 0.35 0.07", "O 127 (In4) 3.56 -0.01 0.02"]}, "initial-state_shifts_in_r²SCAN_of_the_cell's_104_O": {"mean_change_from_the_perfect_film_of_the_11_within_4_Å_eV": 0.07, "greatest_eV": {"here": 0.63, "at_the_same_sites_in_the_perfect_film": 0.85}, "number_over_+0.8_eV": {"here": 0, "at_the_same_sites_in_the_perfect_film": 1}}, "rough_addition_to_the_shifts_beside_the_defect_if_it_were_alone,_with_no_background_or_free_carriers,_as_a_point_charge_in_the_film's_calculated_static_permittivity_eV": -0.17, "mean_seconds_for_one_hole_on_16_vCPUs,_with_the_last_two_starting_from_r²SCAN's_orbitals": {"the start in PBEsol": 276, "r²SCAN": 423, "LAK": 546, "HSE06": 2978}, "run_times": ["r²SCAN ground state, with core levels and field gradients, in VASP, 2 runs (177 atoms): 661 to 863 s each on 16 vCPUs (AMD EPYC, Intel Xeon).", "single points with a core hole in r²SCAN, then LAK, then HSE06, in VASP, 4 runs (177 atoms): 2,789 to 5,396 s each on 16 vCPUs (AMD EPYC, Intel Xeon).", "LAK ground state, with core levels and field gradients, in VASP (177 atoms): 916 s on 16 vCPUs (Intel Xeon).", "HSE06 ground state, with core levels and field gradients, in VASP (177 atoms): 3,675 s on 16 vCPUs (AMD EPYC)."]}